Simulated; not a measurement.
{"formula": "ScMo2O6", "space_group": "P2_1", "property": "magnetic ground state among collinear orders", "method": {"name": "r²SCAN+U (U = 2.7 eV on Mo)", "program": "dft", "known_error": "On oxides and halides with a U in our tests, it told rightly whether a magnet has a net moment or is an antiferromagnet in 158 of 184, missed measured ordered moments by 0.3 μB on average, and gave an order to 10 of 11 that really have none. Its competing phases and elements may have used one too. Put on one zero, their energies agreed within 0.13 meV per atom in nine of ten, but about one magnetic run in fifty ended in another state."}, "notes": ["The moments are spins alone, and a site's is that within a sphere whose radius is about 0.4 of its atom's shortest bond. That holds only a third to three quarters of a 4d or 5d ion's spin.", "A label such as Mo1 counts that element's sites, in the structure's order.", "The gap in r²SCAN+U may be too narrow, but a U on Mo or W can also open a gap in a crystal that is really a metal.", "With a U, an order of the d orbitals can distort a crystal far more than it really does."], "caution": "Some of these results are doubtful; see the notes after them.", "structure": {"cell": {"a": 5.673, "b": 4.685, "c": 7.884, "beta": 92.06}, "sites": [["Sc", "2a", 0.2471, 0, 0.4994], ["Mo", "2a", 0.0832, 0.512, 0.8347], ["Mo", "2a", 0.425, 0.5086, 0.1751], ["O", "2a", 0.0547, 0.6817, 0.6106], ["O", "2a", 0.1237, 0.3132, 0.0638], ["O", "2a", 0.2161, 0.7904, 0.2497], ["O", "2a", 0.2885, 0.201, 0.7392], ["O", "2a", 0.3945, 0.7162, 0.9367], ["O", "2a", 0.4472, 0.3162, 0.3897]], "relaxed_in": "r²SCAN+U (U = 2.7 eV on Mo)", "starting_structure": "a calculated one from the Open Quantum Materials Database"}, "values": {"magnetic_order": "antiferromagnetic", "kind_of_order_is_decided_in_this_method": true, "net_moment_μB_per_formula_unit": 0.0, "site_moments_μB": {"Mo1": [1.05, -1.05], "Mo2": [0.62, -0.62], "O6": [0.04, -0.04], "O3": [0.05, -0.05]}, "list_of_orders": [{"order": "the ground state's order (spins opposed in none of the Mo1–Mo2 pairs at 3.22 Å, none at 3.65 Å, none of the Mo1–Mo1 pairs at 3.66 Å, none of the Mo1–Mo2 pairs at 3.72 Å, none of the Mo2–Mo2 pairs at 3.75 Å and all of the Mo1–Mo2 pairs at 5.61 Å)", "energy_meV_per_magnetic_atom": -30}, {"order": "spins opposed in all of the Mo1–Mo2 pairs at 3.22 Å, none at 3.65 Å, all of the Mo1–Mo1 pairs at 3.66 Å, none of the Mo1–Mo2 pairs at 3.72 Å, all of the Mo2–Mo2 pairs at 3.75 Å and all of the Mo1–Mo2 pairs at 5.61 Å", "energy_meV_per_magnetic_atom": -21}, {"order": "spins opposed in all of the Mo1–Mo2 pairs at 3.22 Å, none at 3.65 Å, all of the Mo1–Mo1 pairs at 3.66 Å, none of the Mo1–Mo2 pairs at 3.72 Å, all of the Mo2–Mo2 pairs at 3.75 Å and none of the Mo1–Mo2 pairs at 5.61 Å", "energy_meV_per_magnetic_atom": -19.6}, {"order": "spins opposed in all of the Mo1–Mo2 pairs at 3.22 Å, all at 3.65 Å, none of the Mo1–Mo1 pairs at 3.66 Å, all of the Mo1–Mo2 pairs at 3.72 Å, none of the Mo2–Mo2 pairs at 3.75 Å and all of the Mo1–Mo2 pairs at 5.61 Å", "energy_meV_per_magnetic_atom": 0}]}, "ground_state": {"method": "r²SCAN+U", "program": "dft", "energy_above_hull_meV_per_atom": 33}, "notes_on_the_results": {"notes": ["By their coarse meshes of k-points, the list's energies can be several meV off.", "The crystal's relaxation began in space group P2_1/c with 18 atoms in the primitive cell, and didn't keep that symmetry.", "Spins are parallel out to 4.69 Å, and opposed in all of the Mo1–Mo2 pairs at 5.62 Å and in half of the Mo2–Mo2 pairs at 5.67 Å. The spins form (001) layers 2.7 to 5.2 Å apart, two up and two down. The pairs that O bridges at over 140° are Mo–O–Mo at 3.72 Å (140°), all parallel.", "This is the lowest state found from 24 collinear starts. The list's distances and energies, per Mo, are from rougher runs with fewer k-points, on the structure relaxed from parallel spins. With the two compared states relaxed and with the full k-points, this state lies 37 meV per Mo below the state that parallel spins led to. Some spins of a parallel start turned over by themselves, so there is no relaxed parallel state to compare with. The list leaves out further states, from −15.7 up.", "The electrons with a U may settle in several states, and this is the lowest that a search found in this cell. The orbitals with a U have less symmetry than the starting structure, and the atoms were free to follow. A run that starts from free atoms' orbitals, with high parallel spins, ends instead in another insulating state. That lies 39 meV per atom above the lowest state that a search of the orbitals finds, with both on a starting guess that a learned potential had relaxed and DFT hadn't.", "A U works against bonds between atoms of Mo or W, and favours moments in their place: in our tests with r²SCAN, it removed the pairs of MoO₂'s measured structure, and took the real La₂Mo₂O₇ from 9 to 67 meV per atom above the hull. Here such atoms have moments and lie near enough to bond, so those moments, the structure and any gap may be false, and the crystal may seem more stable than it is."]}}